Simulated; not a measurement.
{"molecule": "Fe(CO)4(SMe2)", "what": "How tetracarbonyl(dimethyl sulfide)iron ionises, takes up an electron and breaks into ions, in the gas", "formula": "C6H6FeO4S", "ligands": {"CO": "carbonyl", "SMe2": "dimethyl sulfide"}, "about": "Each species is calculated as one molecule in vacuum, in its lowest form found. Molecules are chosen to fill series, and some have never been made.", "series": ["The ions of M(CO)4(SMe2), in the gas", "The ions of Fe(CO)4L (L neutral), in the gas", "Ions by the loss of CO from M(CO)4(SMe2), in the gas", "Ions by the loss of CO from Fe(CO)4L (L neutral), in the gas", "Ions by the loss of SMe2 from M(CO)4(SMe2), in the gas", "Ions by the loss of L from Fe(CO)4L (L neutral), in the gas"], "method": {"program": "PySCF 2.15.1, with density fitting. Our own code converges most of its orbitals, by direct minimisation, moves the atoms, and does some of its sums in a faster order.", "structures": "Relaxed in ωB97X-D3(BJ) and def2-TZVP (def2-SVP on C and H past 12 atoms), with core potentials beyond Kr, and with diffuse s and p functions for an anion. Differences of its forces gave the harmonic vibrations. Hirshfeld's charges and spins rest on spherical, spin-restricted Hartree–Fock atoms in their ground configurations, with fractional fillings.", "search": "A neutral's shapes, conformers and spins were searched with the learned potential OrbMol-v2, and then with DFT. Each ion was relaxed in its likely spins, first in def2-SVP, from the neutral's structure, from forms that the potential proposed and, with up to 8 atoms, from stretched and bent ones. It's the lowest form that any start reached, even if its bonds changed. Other isomers weren't searched for, and may lie lower. DFT then also relaxed Fe(CO)4(SMe2)⁻ and Fe(CO)3(SMe2)⁻ from the potential's forms with an S–C bond of the dimethyl sulfide broken. No neutral had such a start, so an affinity to one of those forms includes the energy of its change of bonds. Whatever its spin, such a further form is given only if, with the shared terms, it's over 0.05 eV below the first in ωB97M-V, and below it in another functional too.", "energies": "Differences of single points on those structures, with all electrons and scalar relativity (X2C), in x2c-TZVPPall with diffuse s, p and d functions (on H, x2c-TZVPall with a diffuse s). Each electronic state is the lowest found in ωB97X-D3(BJ), and the other methods start from it. Open shells are unrestricted, and so is a singlet where that was found to lower it. The main method is ωB97M-V, whose VV10 term is added after convergence, and B2GP-PLYP is a double hybrid. Each species has the spin that is lowest in ωB97M-V, unless all three other functionals put another lower. PBE0, and r²SCAN more so, tend to spread a hole or an extra electron too widely, which makes such ions too stable. An anion counts only if it holds its electron, in ωB97M-V and at its own structure, since the energy of one that doesn't depends on the basis.", "shared_terms": "Every method's value includes the same spin–orbit shift, from two-component X2C with Boettger's screening, in a split-valence basis, with 30% exact and 70% non-collinear Slater exchange, whose spin part is scaled where a transition metal's spin would otherwise change. In tests that scaling itself lowered a state by up to 0.14 eV (2% of an ionisation energy), and which states had it isn't recorded. The shift can also miss much of a degenerate level's lowering, which matters most in small radicals of heavy metals. Adiabatic values and thresholds are for 0 K, with the same unscaled zero-point energies. Vertical ones have none. An affinity is positive where the anion lies below the neutral.", "neutrals_whose_search_was_refined_in_PBE0-D3(BJ)_in_dft": ["Fe(CO)4(SMe2)", "Fe(CO)3(SMe2)", "CO", "Fe(CO)4", "Me2S"]}, "checks_against_measurements": ["On 24 measured vertical ionisation energies of transition metals' compounds (d⁰ and d¹⁰ halides and oxides, metallocenes and two carbonyls), ωB97M-V is off by a mean of 0.22 eV (2.3%), which passes the limit of 5% that was set beforehand, as do its trends. It had no case like this one, so this counts as unchecked.", "On 23 measured adiabatic ionisation energies of transition metals' compounds (small oxides, carbonyls, Cp compounds and three monofluorides), ωB97M-V is off by a mean of 0.22 eV (2.9%), which passes the limit of 5% that was set beforehand, as do its trends. It had no case like this one, so this counts as unchecked.", "On 36 measured adiabatic electron affinities of transition metals' compounds (mostly oxides and carbonyls, with only two halides), ωB97M-V is off by a mean of 0.20 eV (9.8%), which passes the limit of 12% that was set beforehand, as do its trends. It had no case like this one, so this counts as unchecked.", "On 14 measured vertical detachment energies (two thirds of them of metal halides' closed-shell anions), ωB97M-V is off by a mean of 0.13 eV (2.7%), but that is too few to judge. It gave no value for 1 more. Its mean signed error is -2.0%, and its largest is 0.22 eV. Its differences between related molecules are 17% off, and 5 of the 5 that are clearly not zero have the right sign. The other methods' mean errors are PBE0-D3(BJ) 11.1% on 14, r²SCAN-D4 15.0% on 14, B2GP-PLYP-D3(BJ) 5.4% on 14, CCSD(T) 1.2% on 14.", "On 16 measured thresholds of dissociative ionisation (of halomethanes, three hydrides and three carbonyls), ωB97M-V is off by a mean of 0.25 eV (2.1%), which passes the limit of 3% that was set beforehand, as do its trends. It had no case like this one, so this counts as unchecked.", "Vertical affinities and the other thresholds have no check of their own."], "check_of_the_search": "120 of these molecules, of up to 25 atoms, were drawn at random and calculated again from other starts, with twice the search. Of 63 main-group ones, 59 kept their ionisation energies and adiabatic affinity within 0.05 eV (about 0.5% of an ionisation energy), and in 1 a value changed by over 0.2 eV or only one search found the ion. Of 57 with a transition metal, 54 kept their ionisation energies and adiabatic affinity within 0.05 eV (about 0.5% of an ionisation energy), and in none a value changed by over 0.2 eV or only one search found the ion.", "check_in_a_second_code": "Psi4 1.11 repeated ωB97M-V's single points for 56 small molecules drawn at random, from its own first guess and with no search for the electronic state. Of 99 adiabatic ionisation energies and affinities, 88 agree within 0.02 eV (about 0.2% of an ionisation energy, or 1% of an affinity), and 9 differ by over 0.1 eV. In 8 of those Psi4's total energies are the higher, as they would be if it stopped in a higher state. The median difference is 0.3 meV. ", "doubts": ["Some of these results are doubtful; see the notes after them."], "ionisation": {"vertical_ionisation_energy": {"eV": {"ωB97M-V": 7.33, "PBE0-D3(BJ)": 7.48, "r²SCAN-D4": 7.7, "B2GP-PLYP-D3(BJ)": 8.77}, "agreement": "They agree on its sign, and span 1.44 eV (20% of ωB97M-V's).", "of_which_eV": {"spin–orbit": 0.0}}, "adiabatic_ionisation_energy": {"eV": {"ωB97M-V": 6.46, "PBE0-D3(BJ)": 6.73, "r²SCAN-D4": 7.13, "B2GP-PLYP-D3(BJ)": 8.28}, "agreement": "They agree on its sign, and span 1.82 eV (28% of ωB97M-V's).", "of_which_eV": {"zero-point": -0.02, "spin–orbit": 0.0}}, "the_ion's_relaxation_from_the_neutral's_structure_in_ωB97M-V_eV": -0.85, "the_orbital_that_is_emptied_in_ωB97M-V": {"percent_on": {"Fe 3d": 60, "C 2p": 18, "O 2p": 13, "C 2s": 4}, "rms_radius_Å": 1.5, "without_that_electron_it_is_a": "doublet"}}, "attachment": {"adiabatic_electron_affinity": {"the_ion_is": "rearranged", "eV": {"ωB97M-V": 1.36, "PBE0-D3(BJ)": 1.46, "r²SCAN-D4": 1.46, "B2GP-PLYP-D3(BJ)": 0.0}, "agreement": "They leave its sign open, as one is within 0.05 eV of zero, and span 1.46 eV (107% of ωB97M-V's).", "of_which_eV": {"zero-point": 0.07, "spin–orbit": 0.0}}, "anion's_vertical_detachment_energy": {"the_ion_is": "rearranged", "eV": {"ωB97M-V": 2.69, "PBE0-D3(BJ)": 2.79, "r²SCAN-D4": 2.72, "B2GP-PLYP-D3(BJ)": 3.12}, "agreement": "They agree on its sign, and span 0.43 eV (16% of ωB97M-V's).", "of_which_eV": {"spin–orbit": 0.0}}, "the_extra_electron's_orbital_in_the_relaxed_anion_in_ωB97M-V": {"percent_on": {"Fe 3d": 60, "S 3p": 14, "C 2p": 9, "C 2s": 8}, "rms_radius_Å": 1.6, "without_that_electron_it_is_a": "singlet"}, "notes": ["At the neutral's structure, Fe(CO)4(SMe2)⁻ isn't bound in these calculations, so no vertical affinity is given.", "Fe(CO)4(SMe2)⁻ has 1 stretched or broken C–S bond (3.26 Å) and 1 new C–C contact at a bonding distance (1.53 Å).", "A spectrum is unlikely to show the adiabatic value, since that form is so unlike the neutral, and a barrier may lie between them.", "In ωB97M-V a doublet form of Fe(CO)4(SMe2)⁻ with its dimethyl sulfide whole, in loosely held pieces, lies 0.22 eV higher at 0 K, and gives an affinity of 1.14 eV.", "With its dipole of 4.5 D in ωB97M-V, the neutral may hold an electron very weakly at its own structure, farther out than these bases reach."]}, "breaking": {"a_threshold_is": "The least energy that an electron has to bring, for two parts at rest in their lowest forms. An ion can appear later than that, since no barrier or rate of breaking is calculated, and attachment happens only at the molecule's resonances, which aren't calculated either. A negative threshold means that the step gives out energy. To break a bond into neutrals or an ion pair, an electron usually has to excite the molecule first, which can take several eV more than the energy given. Only the breaks that are listed were calculated, and another, such as one within a ligand or the loss of H2 or HX, may need less.", "breaks": [{"parts": [{"species": "Fe(CO)3(SMe2)", "name": "tricarbonyl(dimethyl sulfide)iron", "spins": {"Fe(CO)3(SMe2)": "triplet", "Fe(CO)3(SMe2)⁺": "doublet", "Fe(CO)3(SMe2)⁻": "doublet"}, "in_ωB97M-V_eV": {"adiabatic ionisation energy": 6.3, "adiabatic electron affinity, to Fe(CO)3(SMe2)⁻ (rearranged)": 1.92}, "notes": ["Fe(CO)3(SMe2)⁻ has 1 stretched or broken C–S bond (2.86 Å) and 1 new Fe–C contact at a bonding distance (2.06 Å).", "In ωB97M-V a doublet form of Fe(CO)3(SMe2)⁻ with its dimethyl sulfide whole lies 0.91 eV higher at 0 K, and gives an affinity of 1.01 eV."]}, {"species": "CO", "name": "carbon monoxide", "spins": {"CO": "singlet", "CO⁺": "doublet"}, "in_ωB97M-V_eV": {"adiabatic ionisation energy": 14.21}, "notes": ["No form of CO⁻ was found that holds its electron and lies less than 1 eV above CO, in ωB97X-D3(BJ) and without zero-point energy."]}], "thresholds": [{"bond dissociation energy at 0 K": "Fe(CO)4(SMe2) → Fe(CO)3(SMe2) + CO", "eV": {"ωB97M-V": 1.12, "PBE0-D3(BJ)": 1.34, "r²SCAN-D4": 1.7, "B2GP-PLYP-D3(BJ)": 3.46}, "agreement": "They agree on its sign, and span 2.34 eV (209% of ωB97M-V's).", "of_which_eV": {"zero-point": -0.17, "spin–orbit": 0.0}}, {"dissociative ionisation": "e⁻ + Fe(CO)4(SMe2) → Fe(CO)3(SMe2)⁺ + CO + 2 e⁻", "eV": {"ωB97M-V": 7.41, "PBE0-D3(BJ)": 7.87, "r²SCAN-D4": 8.53, "B2GP-PLYP-D3(BJ)": 9.7}, "agreement": "They agree on its sign, and span 2.29 eV (31% of ωB97M-V's).", "of_which_eV": {"zero-point": -0.11, "spin–orbit": 0.0}, "dissociation_energy_of_Fe(CO)4(SMe2)⁺_into_these_in_ωB97M-V_eV": 0.96}, {"dissociative ionisation": "e⁻ + Fe(CO)4(SMe2) → Fe(CO)3(SMe2) + CO⁺ + 2 e⁻", "eV": {"ωB97M-V": 15.33, "PBE0-D3(BJ)": 15.32, "r²SCAN-D4": 15.53, "B2GP-PLYP-D3(BJ)": 17.48}, "agreement": "They agree on its sign, and span 2.16 eV (14% of ωB97M-V's).", "of_which_eV": {"zero-point": -0.17, "spin–orbit": 0.0}, "dissociation_energy_of_Fe(CO)4(SMe2)⁺_into_these_in_ωB97M-V_eV": 8.87}, {"dissociative attachment": "e⁻ + Fe(CO)4(SMe2) → Fe(CO)3(SMe2)⁻ (rearranged) + CO", "eV": {"ωB97M-V": -0.8, "PBE0-D3(BJ)": -0.56, "r²SCAN-D4": -0.56, "B2GP-PLYP-D3(BJ)": 0.63}, "agreement": "They disagree on its sign, and span 1.43 eV (179% of ωB97M-V's).", "of_which_eV": {"zero-point": -0.21, "spin–orbit": 0.0}, "dissociation_energy_of_Fe(CO)4(SMe2)⁻_into_these_in_ωB97M-V_eV": 0.56}, {"ion pair": "e⁻ + Fe(CO)4(SMe2) → Fe(CO)3(SMe2)⁻ (rearranged) + CO⁺ + e⁻", "eV": {"ωB97M-V": 13.41, "PBE0-D3(BJ)": 13.42, "r²SCAN-D4": 13.28, "B2GP-PLYP-D3(BJ)": 14.65}, "agreement": "They agree on its sign, and span 1.37 eV (10% of ωB97M-V's).", "of_which_eV": {"zero-point": -0.21, "spin–orbit": 0.0}}]}, {"parts": [{"species": "Fe(CO)4", "name": "tetracarbonyliron", "spins": {"Fe(CO)4": "triplet", "Fe(CO)4⁺": "doublet", "Fe(CO)4⁻": "doublet"}, "in_ωB97M-V_eV": {"adiabatic ionisation energy": 6.96, "adiabatic electron affinity": 1.92}}, {"species": "Me2S", "name": "dimethyl sulfide", "spins": {"Me2S": "singlet", "Me2S⁺": "doublet"}, "in_ωB97M-V_eV": {"adiabatic ionisation energy": 8.57}, "notes": ["No form of Me2S⁻ was found that holds its electron and lies less than 1 eV above Me2S, in ωB97X-D3(BJ) and without zero-point energy."]}], "thresholds": [{"bond dissociation energy at 0 K": "Fe(CO)4(SMe2) → Fe(CO)4 + Me2S", "eV": {"ωB97M-V": 1.06, "PBE0-D3(BJ)": 1.18, "r²SCAN-D4": 1.43, "B2GP-PLYP-D3(BJ)": 2.83}, "agreement": "They agree on its sign, and span 1.77 eV (167% of ωB97M-V's).", "of_which_eV": {"zero-point": -0.13, "spin–orbit": 0.0}}, {"dissociative ionisation": "e⁻ + Fe(CO)4(SMe2) → Fe(CO)4⁺ + Me2S + 2 e⁻", "eV": {"ωB97M-V": 8.01, "PBE0-D3(BJ)": 8.48, "r²SCAN-D4": 9.17, "B2GP-PLYP-D3(BJ)": 10.39}, "agreement": "They agree on its sign, and span 2.38 eV (30% of ωB97M-V's).", "of_which_eV": {"zero-point": -0.1, "spin–orbit": 0.0}, "dissociation_energy_of_Fe(CO)4(SMe2)⁺_into_these_in_ωB97M-V_eV": 1.56}, {"dissociative ionisation": "e⁻ + Fe(CO)4(SMe2) → Fe(CO)4 + Me2S⁺ + 2 e⁻", "eV": {"ωB97M-V": 9.62, "PBE0-D3(BJ)": 9.62, "r²SCAN-D4": 9.81, "B2GP-PLYP-D3(BJ)": 11.35}, "agreement": "They agree on its sign, and span 1.73 eV (18% of ωB97M-V's).", "of_which_eV": {"zero-point": -0.17, "spin–orbit": 0.0}, "dissociation_energy_of_Fe(CO)4(SMe2)⁺_into_these_in_ωB97M-V_eV": 3.17}, {"dissociative attachment": "e⁻ + Fe(CO)4(SMe2) → Fe(CO)4⁻ + Me2S", "eV": {"ωB97M-V": -0.87, "PBE0-D3(BJ)": -1.0, "r²SCAN-D4": -1.15, "B2GP-PLYP-D3(BJ)": 0.75}, "agreement": "They disagree on its sign, and span 1.90 eV (218% of ωB97M-V's).", "of_which_eV": {"zero-point": -0.11, "spin–orbit": 0.0}, "dissociation_energy_of_Fe(CO)4(SMe2)⁻_into_these_in_ωB97M-V_eV": 0.49}, {"ion pair": "e⁻ + Fe(CO)4(SMe2) → Fe(CO)4⁻ + Me2S⁺ + e⁻", "eV": {"ωB97M-V": 7.7, "PBE0-D3(BJ)": 7.44, "r²SCAN-D4": 7.23, "B2GP-PLYP-D3(BJ)": 9.27}, "agreement": "They agree on its sign, and span 2.04 eV (26% of ωB97M-V's).", "of_which_eV": {"zero-point": -0.16, "spin–orbit": 0.0}}]}], "notes": ["In ωB97M-V the lowest dissociative ionisation here is e⁻ + Fe(CO)4(SMe2) → Fe(CO)3(SMe2)⁺ + CO + 2 e⁻, at 7.41 eV. It's the lowest in the other methods too.", "In ωB97M-V the lowest dissociative attachment here is e⁻ + Fe(CO)4(SMe2) → Fe(CO)4⁻ + Me2S, at -0.87 eV. Another is lower in B2GP-PLYP-D3(BJ)."]}, "structures": [{"species": "Fe(CO)4(SMe2)", "spin": "singlet", "in_ωB97X-D3(BJ)": {"parts": [{"part": "Fe", "count": 1, "Hirshfeld_charge_e": -0.11}, {"part": "CO", "count": 3, "distances_Å": {"Fe–C": 1.794}, "Hirshfeld_charge_e": -0.08}, {"part": "CO", "count": 1, "distances_Å": {"Fe–C": 1.786}, "Hirshfeld_charge_e": 0.01}, {"part": "SMe2", "count": 1, "distances_Å": {"Fe–S": 2.279}, "Hirshfeld_charge_e": 0.31}], "angles_degrees": {"C–Fe–C": [91, 118, 121], "C–Fe–S": [88, 90, 179]}, "zero_point_energy_eV": 3.083, "atoms_Å": "Fe 0.000 0.000 0.000; C -1.130 1.371 0.248; O -1.859 2.237 0.450; C 0.217 0.450 -1.715; O 0.351 0.742 -2.812; C -0.611 -1.630 -0.463; O -1.010 -2.666 -0.750; C 1.763 0.190 0.315; O 2.883 0.318 0.526; C -2.009 -0.777 2.518; S -0.257 -0.600 2.183; C 0.105 0.827 3.207; H -2.158 -1.012 3.581; H -2.373 -1.611 1.904; H -2.553 0.138 2.246; H -0.510 1.687 2.909; H 1.166 1.071 3.059; H -0.068 0.575 4.262"}}, {"species": "Fe(CO)4(SMe2)⁺", "spin": "doublet", "⟨S²⟩_in_ωB97M-V": 0.76, "spins_relaxed": ["doublet", "quartet"], "starts_relaxed": {"by the learned potential": 26, "by DFT": 4}, "in_ωB97X-D3(BJ)": {"parts": [{"part": "Fe", "count": 1, "Hirshfeld_charge_e": 0.02, "Hirshfeld_spin": 0.9}, {"part": "CO", "count": 1, "distances_Å": {"Fe–C": 1.915}, "Hirshfeld_charge_e": 0.11, "Hirshfeld_spin": 0.01}, {"part": "CO", "count": 1, "distances_Å": {"Fe–C": 1.859}, "Hirshfeld_charge_e": 0.14, "Hirshfeld_spin": 0.01}, {"part": "CO", "count": 2, "distances_Å": {"Fe–C": 1.876}, "Hirshfeld_charge_e": 0.15, "Hirshfeld_spin": 0.02}, {"part": "SMe2", "count": 1, "distances_Å": {"Fe–S": 2.294}, "Hirshfeld_charge_e": 0.43, "Hirshfeld_spin": 0.03}], "angles_degrees": {"C–Fe–C": [89, 96, 99, 169], "C–Fe–S": [90, 100, 161]}, "zero_point_energy_eV": 3.06, "atoms_Å": "Fe 0.000 0.000 0.000; C -1.172 1.513 -0.049; O -1.875 2.396 -0.011; C 0.575 0.006 -1.767; O 0.916 0.020 -2.844; C -1.305 -1.260 -0.480; O -2.095 -2.002 -0.791; C 1.537 0.974 0.454; O 2.456 1.578 0.709; C -1.990 -0.839 2.564; S -0.247 -0.602 2.200; C 0.100 0.814 3.250; H -2.093 -1.005 3.645; H -2.331 -1.741 2.039; H -2.585 0.031 2.256; H -0.487 1.691 2.945; H 1.174 1.033 3.190; H -0.142 0.538 4.286"}}, {"species": "Fe(CO)4(SMe2)⁻", "spin": "doublet", "⟨S²⟩_in_ωB97M-V": 0.78, "starts_relaxed": {"by the learned potential": 23, "by DFT": 6}, "in_ωB97X-D3(BJ)": {"parts": [{"part": "Fe", "count": 1, "Hirshfeld_charge_e": -0.07, "Hirshfeld_spin": 0.93}, {"part": "CO", "count": 1, "distances_Å": {"Fe–C": 1.777}, "Hirshfeld_charge_e": -0.13, "Hirshfeld_spin": 0.01}, {"part": "CO", "count": 1, "distances_Å": {"Fe–C": 1.836}, "Hirshfeld_charge_e": -0.06, "Hirshfeld_spin": 0.01}, {"part": "CO", "count": 1, "distances_Å": {"Fe–C": 1.797}, "Hirshfeld_charge_e": -0.1, "Hirshfeld_spin": -0.01}, {"part": "CO", "count": 1, "distances_Å": {"Fe–C": 2.005}, "Hirshfeld_charge_e": -0.29, "Hirshfeld_spin": -0.03}, {"part": "SMe2", "count": 1, "distances_Å": {"Fe–S": 2.266}, "Hirshfeld_charge_e": -0.35, "Hirshfeld_spin": 0.09}], "angles_degrees": {"C–Fe–C": [84, 91, 96, 98, 102, 171], "C–Fe–S": [83, 92, 110, 146]}, "zero_point_energy_eV": 3.008, "atoms_Å": "Fe 0.000 0.000 0.000; C 1.012 -0.624 -1.320; O 1.702 -1.037 -2.152; C 1.146 1.176 0.821; O 1.854 1.888 1.373; C -0.887 1.193 -1.009; O -1.456 1.946 -1.672; C 0.766 -1.535 1.039; O 1.682 -1.452 1.846; C 0.149 -2.913 0.789; S -1.807 -0.353 1.321; C -3.043 0.949 1.070; H -0.917 -2.886 1.064; H 0.678 -3.686 1.371; H 0.195 -3.149 -0.286; H -3.470 0.931 0.055; H -2.619 1.950 1.248; H -3.865 0.796 1.788"}}], "notes_on_the_results": {"doubts": ["ωB97M-V lies 0.46 eV outside the other functionals' range for e⁻ + Fe(CO)4(SMe2) → Fe(CO)4⁺ + Me2S + 2 e⁻ (and over 0.3 eV for 1 more threshold), so the main value is unsure. In smaller compounds of transition metals where it did so, CCSD(T) usually lay towards the others.", "The double hybrid lies 1.95 eV outside the other functionals' range for e⁻ + Fe(CO)4(SMe2) → Fe(CO)3(SMe2) + CO⁺ + 2 e⁻ (and over 0.6 eV for the vertical ionisation energy, the adiabatic ionisation energy, the adiabatic electron affinity and 9 more thresholds). Either side may be wrong, as where one determinant describes a species badly.", "In the reference determinant of B2GP-PLYP-D3(BJ), Fe(CO)4(SMe2)⁻ is a mixture of spins (⟨S²⟩ is 1.07, against 0.75 for a pure doublet), which makes B2GP-PLYP-D3(BJ) less sure.", "The methods disagree on the spin of Fe(CO)3(SMe2): the singlet is lower in B2GP-PLYP-D3(BJ), by up to 1.73 eV. The relaxed Fe(CO)3(SMe2) is taken as the triplet in every method.", "In the reference determinant of B2GP-PLYP-D3(BJ), Fe(CO)3(SMe2) is a mixture of spins (⟨S²⟩ is 2.72, against 2.00 for a pure triplet), which makes B2GP-PLYP-D3(BJ) less sure.", "The methods disagree on the spin of Fe(CO)3(SMe2)⁺: the quartet is lower in ωB97M-V, by up to 0.11 eV. The relaxed Fe(CO)3(SMe2)⁺ is taken as the doublet in every method.", "In the reference determinant of B2GP-PLYP-D3(BJ), Fe(CO)3(SMe2)⁻ is a mixture of spins (⟨S²⟩ is 1.05, against 0.75 for a pure doublet), which makes B2GP-PLYP-D3(BJ) less sure.", "The methods disagree on the spin of Fe(CO)4: the singlet is lower in B2GP-PLYP-D3(BJ), by up to 1.11 eV. The relaxed Fe(CO)4 is taken as the triplet in every method.", "In the reference determinant of B2GP-PLYP-D3(BJ), Fe(CO)4 is a mixture of spins (⟨S²⟩ is 2.44, against 2.00 for a pure triplet), which makes B2GP-PLYP-D3(BJ) less sure.", "The methods disagree on the spin of Fe(CO)4⁺: the quartet is lower in ωB97M-V, by up to 0.05 eV. The relaxed Fe(CO)4⁺ is taken as the doublet in every method.", "In the reference determinant of B2GP-PLYP-D3(BJ), Fe(CO)4⁻ is a mixture of spins (⟨S²⟩ is 1.73, against 0.75 for a pure doublet), which makes B2GP-PLYP-D3(BJ) less sure."]}, "run_times": ["ωB97X-D3(BJ) relaxations of a neutral species, with its vibrations, and its single points in four functionals and with spin–orbit coupling, and its ions at that structure, its Hartree–Fock orbitals and its dipole in small fields, in PySCF (18 atoms): 1,052 s on 16 vCPUs (Intel Xeon).", "search over the ions' shapes, conformers and spins, with the learned potential OrbMol-v2, 4 runs (9 to 18 atoms): 38 to 131 s each on 4 vCPUs (AMD EPYC).", "ωB97X-D3(BJ) relaxations of a cation, with its vibrations, and its single points in four functionals and with spin–orbit coupling, in PySCF (18 atoms): 2,082 s on 16 vCPUs (Intel Xeon).", "ωB97X-D3(BJ) relaxations of an anion, with its vibrations, and its single points in four functionals and with spin–orbit coupling, in PySCF (18 atoms): 4,297 s on 16 vCPUs (AMD EPYC).", "ωB97X-D3(BJ) relaxations of an anion, with its vibrations, and its single points in four functionals and with spin–orbit coupling, in PySCF, 4 runs (9 to 18 atoms): 2,452 to 4,502 s each on 8 vCPUs (AMD EPYC, Intel Xeon).", "ωB97X-D3(BJ) relaxations of a neutral species, with its vibrations, and its single points in four functionals and with spin–orbit coupling, and its ions at that structure, its Hartree–Fock orbitals and its dipole in small fields, in PySCF, 2 runs (9 to 16 atoms): 2,067 to 3,244 s each on 8 vCPUs (AMD EPYC).", "ωB97X-D3(BJ) relaxations of a cation, with its vibrations, and its single points in four functionals and with spin–orbit coupling, in PySCF, 2 runs (9 to 16 atoms): 1,771 to 2,417 s each on 8 vCPUs (AMD EPYC).", "ωB97X-D3(BJ) relaxations of a neutral species, with its vibrations, and its single points in four functionals and with spin–orbit coupling, and its ions at that structure, its Hartree–Fock orbitals and its dipole in small fields, in PySCF, 2 runs (2 to 9 atoms): 21 to 157 s each on 4 vCPUs (AMD EPYC).", "ωB97X-D3(BJ) relaxations of a cation, with its vibrations, and its single points in four functionals and with spin–orbit coupling, in PySCF, 2 runs (2 to 9 atoms): 26 to 149 s each on 4 vCPUs (AMD EPYC).", "ωB97X-D3(BJ) relaxations of an anion, in PySCF, 2 runs (2 to 9 atoms): 14 to 109 s each on 4 vCPUs (AMD EPYC)."]}